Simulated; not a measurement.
{"property": "core-level binding energies and their shifts (XPS)", "surface": "β-Si₃N₄(0001) with 6.0 NH₂ and 6.0 NH per nm²", "species": "What this step leaves on the surface.", "step": "First ligand exchange, on β-Si₃N₄(0001) with 6.0 NH₂ and 6.0 NH per nm²: SiPh(OMe)₃ binds at N–H and loses OMe as MeOH", "equation": "N–H* + SiPh(OMe)₃ → N–SiPh(OMe)₂* + MeOH", "notation": "A star marks what is bound to the surface. Ph is phenyl and OMe is methoxo.", "molecules": ["SiPh(OMe)₃, trimethoxy(phenyl)silane", "MeOH, methanol"], "structure_from": "r²SCAN+rVV10 in our DFT code relaxed it, after a search with a learned potential. In that functional the step's energy is -0.21 eV, where a negative one is downhill. That doesn't show that the step occurs, and the product may have lower forms.", "series": ["Core levels after a step on several surfaces: SiPh(OMe)₃ binds at X–H and loses OMe as MeOH, changing the surface", "Core levels after a step on β-Si₃N₄(0001) with 6.0 NH₂ and 6.0 NH per nm²: a precursor of Si binds at N–H and loses OMe as MeOH, changing the rest of the precursor"], "slab": "The slab was cut from the bulk crystal, with five atomic planes. Its lowest layers are held at the bulk's places, and their cut bonds are capped with H. Its top was annealed with the learned potential PET-MAD-S 1.6, and r²SCAN+rVV10 then chose among several forms. Here its cell has 46 Si, 69 N, 55 H, 8 C and 2 O in all, on 1.50 nm², which makes 0.67 of the added species per nm². The crystal's own narrow channels run straight through the slab, to its held back.", "definition": "A binding energy is the energy that takes one electron out of that atom's core shell, with the other electrons relaxed and the nuclei held, as in the main line of an X-ray photoelectron spectrum (XPS). It counts from the clean face's vacuum level, with the substrate's own lines held where they are on the clean face, as spectra are aligned in practice. A measured spectrum counts from the sample's Fermi level, and so lies several eV lower, so it's the distances between the lines here, the substrate's included, that compare with one. A shift is this line less the other, so that a positive one is a higher binding energy. Its initial-state part is the change in the depth of the shell's Kohn–Sham level without a hole, and its final-state part is the rest, which is negative where the hole is better screened. Satellites, multiplets and vibrations are left out.", "method": "Plane-wave PAW DFT in VASP 6.6.1, in r²SCAN, HSE06 and PBEsol, all on that one structure, with a cutoff of 450 eV, real-space projectors, Gaussian smearing of 0.05 eV, the Γ point, and the Coulomb kernel cut off across the vacuum. The PAW files are Si_GW, N_GW, H, C and O. Each energy is the difference of two self-consistent total energies, with and without the hole (ΔSCF). The hole is spherical and has no spin, and the rest of the core is frozen. The runs have no spin. The electron leaves the slab. Our own classical correction turns the thin slab, with a hole in every cell, into a thick solid with one hole. It treats the hole as a charge in a layered dielectric (after Komsa and Pasquarello, Phys. Rev. Lett. 110, 095505, 2013), whose permittivity is the slab's own answer to a field in r²SCAN. With a hole the bands' fillings are held, with few or no empty bands, so VASP's warnings of too few bands and of their order are expected. The energy is minimised until a step gains under 3 meV, or for at most 16 steps (twice, if those still gain over 30), in PBEsol from the ground state's orbitals, and then in each other functional from the last one's. That aims at the state which grows out of the ground state, though where the hole pulls an empty level down, electrons can drift into it. Charges are Bader's, from critic2, and count the hole's own. They're only a rough guide to a shift, since a hole makes its atom's basin swell, and the border between two atoms of one element moves easily. So a species' gain of Bader electrons overstates what the hole draws from the slab, most of all where its atom is bonded to the surface. A bond here is a distance within about 0.4 Å of the sum of two covalent radii. For H that is 0.3 Å, so a line's fragment may be named without an H that bridges to the surface.", "scale": "The calculation gives only differences, so each functional is made to match one measured line of each element, which no shift depends on: Si 2p3/2 at 107.1 eV in SiH4 gas (our estimate from the 107.3 eV that Ozaki et al., 2016 give for Si 2p, which we take for the doublet's centre); O 1s at 539.9 eV in H2O gas (as given by Ozaki et al., 2016); C 1s at 290.84 eV in CH4 gas (as given by Wang and Chong, 2025); N 1s at 405.52 eV in NH3 gas (as given by Jana and Herbert, 2023).", "known_errors": "Our lab check was on OH, water and small molecules on oxides, half of them on TiO₂. r²SCAN missed 14 measured shifts between two lines of one element in one sample by 0.30 eV on average, or 11% of their mean size (HSE06 by 0.31 eV and PBEsol by 0.29 eV), and by 1.1 at most, and had the right sign in 14 of the 14 of 0.2 eV or more. It missed 4 distances between lines of unlike elements by 0.34 eV on average, or 0.16% (HSE06 by 0.26 eV and PBEsol by 0.53 eV), and by 0.5 at most. That met our own marks. It had no case like this one, with such a species on this sort of substrate, so these values' errors may be larger. On the molecules by which we chose the PAW files, r²SCAN's shifts differed on average from those of all-electron PySCF, whose whole core relaxes, by 0.18 eV for Si (7%; 6 molecules; 0.11 eV in the final-state part alone), 0.03 eV for O (2%; 8 molecules; 0.05 eV in the final-state part alone), 0.05 eV for C (1%; 10 molecules; 0.03 eV in the final-state part alone) and 0.04 eV for N (1%; 8 molecules; 0.02 eV in the final-state part alone). In tests on a few insulators and semiconductors, a line moved by 0.03 eV on average and 0.16 at most with the holes twice as far apart, at the same coverage (21 holes, in PBEsol); by 0.03 eV on average and 0.10 at most with a thicker slab (9 holes, in PBEsol); by 0.01 eV on average and 0.08 at most with a finer k-mesh (15 holes, in PBEsol); by 0.03 eV on average and 0.13 at most with a cutoff of 600 eV and exact projectors (9 holes, in r²SCAN). Between our thin slabs of one compound, the distance of the substrate's own lines from each other varies by up to about 0.4 eV (0.7 in SrTiO₃). No shift of a surface species from a free molecule was checked against measurements, and such a one also has the error of the face's vacuum level. The lines are for this coverage, and include the field of the species in the other cells. In three PBEsol tests outside metals, a quarter of the coverage moved a line by 0.14 to 0.37 eV, or 14 to 27% of the species' change to the vacuum level. A line also depends on its structure: bonds 0.02 Å shorter moved one molecule's Hf 4f by 0.22 eV.", "substrate": {"about": "Its own lines are of a hole on one atom near the clean slab's middle, which is only 4 Å under its outermost atoms, moved by their initial-state shifts to the mean of that element's atoms there.", "binding_energy_eV": {"Si 2p3/2": {"r²SCAN": 104.67, "HSE06": 104.68, "PBEsol": 104.55}, "N 1s": {"r²SCAN": 400.42, "HSE06": 400.44, "PBEsol": 400.55}}, "standard_deviation_of_those_atoms'_levels_in_r²SCAN_eV": {"Si": 0.05, "N": 0.1}, "electronic_permittivity_in_the_slab's_middle_in_r²SCAN": 4.1, "change_of_the_vacuum_level_from_the_clean_face's_in_r²SCAN_eV": 0.16}, "lines": [{"line": "Si 2p3/2", "atom": "Si1", "which_is": "Si in C8H11O2Si, bonded to 2 O and C, and to N of the surface", "atoms_like_it_with_itself": 1, "bond_lengths_ang": {"O": [1.64, 1.65], "C": [1.86], "surface N": [1.7]}, "height_over_the_clean_face's_outermost_heavy_atom_ang": 1.7, "binding_energy_eV": {"r²SCAN": 105.68, "HSE06": 105.72, "PBEsol": 105.55}, "shifts": [{"from": "the substrate's own line", "eV": {"r²SCAN": 1.01, "HSE06": 1.04, "PBEsol": 1.0}, "initial-state_part_in_r²SCAN_eV": 0.48, "final-state_part_in_r²SCAN_eV": 0.53}, {"from": "free SiPh(OMe)3's Si bonded to 3 O and C", "eV": {"r²SCAN": -1.44, "HSE06": -1.46, "PBEsol": -1.46}, "initial-state_part_in_r²SCAN_eV": -0.43, "final-state_part_in_r²SCAN_eV": -1.01}], "in_r²SCAN": {"bader_charge_without_and_with_the_hole_e": [3.07, 2.91], "species'_gain_of_bader_electrons_with_the_hole": 0.31, "correction_for_the_hole's_images_already_included_eV": 2.4}}, {"line": "O 1s", "atom": "O2", "which_is": "O in C8H11O2Si, bonded to C and Si", "atoms_like_it_with_itself": 2, "bond_lengths_ang": {"C": [1.42], "Si": [1.64]}, "height_over_the_clean_face's_outermost_heavy_atom_ang": 2.5, "binding_energy_eV": {"r²SCAN": 536.45, "HSE06": 536.42, "PBEsol": 536.51}, "shifts": [{"from": "free SiPh(OMe)3's O bonded to C and Si", "eV": {"r²SCAN": -1.34, "HSE06": -1.35, "PBEsol": -1.38}, "initial-state_part_in_r²SCAN_eV": -0.39, "final-state_part_in_r²SCAN_eV": -0.95}], "in_r²SCAN": {"bader_charge_without_and_with_the_hole_e": [-1.39, -0.78], "species'_gain_of_bader_electrons_with_the_hole": 0.11, "range_of_the_like_atoms'_initial-state_shifts_from_this_one_eV": [0.0, 0.26], "correction_for_the_hole's_images_already_included_eV": 2.44}}, {"line": "C 1s", "atom": "C3", "which_is": "C in C8H11O2Si, bonded to 3 H and O", "atoms_like_it_with_itself": 2, "bond_lengths_ang": {"H": [1.09, 1.09, 1.1], "O": [1.42]}, "height_over_the_clean_face's_outermost_heavy_atom_ang": 2.1, "binding_energy_eV": {"r²SCAN": 290.69, "HSE06": 290.71, "PBEsol": 290.59}, "shifts": [{"from": "free SiPh(OMe)3's C bonded to 3 H and O", "eV": {"r²SCAN": -1.44, "HSE06": -1.45, "PBEsol": -1.49}, "initial-state_part_in_r²SCAN_eV": -0.4, "final-state_part_in_r²SCAN_eV": -1.04}], "in_r²SCAN": {"bader_charge_without_and_with_the_hole_e": [0.54, -0.58], "species'_gain_of_bader_electrons_with_the_hole": 0.08, "range_of_the_like_atoms'_initial-state_shifts_from_this_one_eV": [0.0, 0.29], "correction_for_the_hole's_images_already_included_eV": 2.42}}, {"line": "C 1s", "atom": "C4", "which_is": "C in C8H11O2Si, bonded to 2 C and Si", "atoms_like_it_with_itself": 1, "bond_lengths_ang": {"C": [1.4, 1.4], "Si": [1.86]}, "height_over_the_clean_face's_outermost_heavy_atom_ang": 2.5, "binding_energy_eV": {"r²SCAN": 288.48, "HSE06": 288.56, "PBEsol": 288.62}, "shifts": [{"from": "free SiPh(OMe)3's C bonded to 2 C and Si", "eV": {"r²SCAN": -1.12, "HSE06": -1.13, "PBEsol": -1.16}, "initial-state_part_in_r²SCAN_eV": -0.3, "final-state_part_in_r²SCAN_eV": -0.82}], "in_r²SCAN": {"bader_charge_without_and_with_the_hole_e": [-0.64, -1.48], "species'_gain_of_bader_electrons_with_the_hole": 0.1, "correction_for_the_hole's_images_already_included_eV": 2.51}}, {"line": "C 1s", "atom": "C5", "which_is": "C in C8H11O2Si, bonded to H and 2 C", "atoms_like_it_with_itself": 5, "bond_lengths_ang": {"H": [1.08], "C": [1.39, 1.4]}, "height_over_the_clean_face's_outermost_heavy_atom_ang": 2.9, "binding_energy_eV": {"r²SCAN": 288.99, "HSE06": 289.05, "PBEsol": 289.03}, "shifts": [{"from": "free SiPh(OMe)3's C bonded to H and 2 C (the mean of 5 such atoms, at 290.14 eV in r²SCAN, which lie from 290.06 to 290.19)", "eV": {"r²SCAN": -1.16, "HSE06": -1.15, "PBEsol": -1.19}, "initial-state_part_in_r²SCAN_eV": -0.27, "final-state_part_in_r²SCAN_eV": -0.89}], "in_r²SCAN": {"bader_charge_without_and_with_the_hole_e": [-0.07, -1.23], "species'_gain_of_bader_electrons_with_the_hole": 0.11, "range_of_the_like_atoms'_initial-state_shifts_from_this_one_eV": [-0.01, 0.09], "correction_for_the_hole's_images_already_included_eV": 2.53}}, {"line": "N 1s", "atom": "N6", "which_is": "surface N bonded to H and Si, and to Si of the species", "atoms_like_it_with_itself": 1, "bond_lengths_ang": {"H": [1.03], "Si": [1.73], "species Si": [1.7]}, "hydrogen_bonds": ["accepted from N, 2.39 Å from the H", "donated to N, 1.94 Å from the H"], "height_over_the_clean_face's_outermost_heavy_atom_ang": 0.0, "binding_energy_eV": {"r²SCAN": 401.37, "HSE06": 401.39, "PBEsol": 401.45}, "shifts": [{"from": "the substrate's own line", "eV": {"r²SCAN": 0.95, "HSE06": 0.96, "PBEsol": 0.9}, "initial-state_part_in_r²SCAN_eV": 0.55, "final-state_part_in_r²SCAN_eV": 0.4}], "in_r²SCAN": {"bader_charge_without_and_with_the_hole_e": [-2.01, -1.59], "correction_for_the_hole's_images_already_included_eV": 2.21}}], "agreement_of_the_functionals": {"shifts_whose_sign_they_agree_on": 7, "shifts_whose_sign_they_disagree_on": 0, "their_mean_span": "0.04 eV, or 3% of the shifts' mean size"}, "clean_face's_top_atoms'_binding_energies_in_r²SCAN_eV": ["N bonded to 2 H and Si, 0.0 Å deep: 402.16", "Si bonded to 4 N, 1.4 Å deep: 104.83", "N bonded to H and 2 Si, 1.5 Å deep: 400.95", "N bonded to 3 Si, 1.2 Å deep: 400.59", "Si bonded to 4 N, 2.9 Å deep: 104.71", "N bonded to 3 Si, 2.9 Å deep: 400.64"], "structure": {"about": "In Å, with z along the outward normal. The atoms with lines are numbered, and the rest of the species and the slab's nearest atoms follow.", "cell_ang": [[13.158, 0.0, 0.0], [-6.579, 11.395, 0.0], [0.0, 0.0, 23.0]], "atoms": ["Si1 0.00 0.00 0.00", "O2 0.99 -1.02 0.82", "C3 2.35 -1.17 0.44", "C4 -1.66 -0.28 0.80", "C5 -2.03 -1.55 1.27", "N6 0.10 -0.31 -1.66", "C -3.28 -1.77 1.83", "C -4.19 -0.72 1.94", "C -3.84 0.54 1.49", "C -2.59 0.76 0.92", "H -1.32 -2.36 1.21", "H -3.55 -2.76 2.18", "H -5.17 -0.89 2.38", "H -4.55 1.36 1.56", "H -2.35 1.75 0.54", "H 2.44 -1.66 -0.53", "H 2.86 -0.20 0.39", "H 2.84 -1.79 1.20", "C 0.62 2.08 1.55", "O 0.44 1.57 0.23", "H -0.33 2.07 2.11", "H 1.35 1.50 2.11", "H 0.97 3.11 1.47", "H -0.01 -1.31 -1.87", "Si -0.35 0.57 -3.08", "H 1.97 2.87 -0.84", "H -1.14 3.17 -0.84", "H 2.31 0.17 -2.46", "H 4.22 0.42 -1.54", "H 1.12 -2.86 -2.52", "H 4.22 -2.36 -2.48", "H -3.15 -0.31 -1.54", "N 0.32 2.15 -2.95", "H -4.56 -0.82 -0.82", "H 5.38 -0.55 -0.82", "N -1.69 3.42 -1.65", "N -2.04 0.78 -3.17", "H 3.44 -4.13 -1.54", "H -1.21 -4.36 -0.81", "N 0.32 -2.74 -3.15", "N 0.07 -0.28 -4.53", "N 4.86 -0.35 -1.67", "N 2.46 -4.32 -1.68", "H 2.02 -4.63 -0.82", "H -2.39 1.45 -2.48", "H -2.37 -3.39 -1.52", "H -2.32 4.19 -1.45"]}, "run_times": ["the ground state of a slab in VASP, in PBEsol and then r²SCAN and then HSE06, with its answer to a field (180 atoms): 1,824 s on 16 vCPUs (AMD EPYC).", "a core hole of a slab in VASP, in PBEsol and then r²SCAN and then HSE06, 6 runs (180 atoms): 814 to 1,242 s each on 16 vCPUs (AMD EPYC, Intel Xeon)."]}